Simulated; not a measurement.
{"formula": "Fe5Rh6Pt", "space_group": "Cmmm", "property": "orbital make-up of the electronic states", "method": {"name": "r²SCAN, with Löwdin's projections of the states", "program": "our DFT code", "known_error": "In our tests on 61 crystals, our DFT code and VASP agreed within 0.05 eV on a centre and 1 point on a share nine times in ten, but another choice of orbitals often changes a share by 10 to 60% of itself, and typically moves a centre by 0.1 eV, or by 0.3 for an early metal's d and 0.7 for a metal's p."}, "notes": ["Our DFT code projects the states on free atoms' orbitals, made orthogonal by Löwdin's method, and our own script averages over energy, so counts and shares are approximate.", "A shell's centre is the mean energy of the middle 80% of its filled states, over all its element's atoms, and its marks are the means around their 10% and 90% points. Its count includes its share of the bonds, so a formally empty shell has one too.", "Energies are from the Fermi level, and states are counted down to −12 eV. A shell may have gaps between its marks, so its centre is a mean and needn't be a level. Weight in a distant band can pull a mark far out, and the centre too.", "Densities of states are of both spins, and are converged to about 5%, except beside narrow peaks and in dips. Those at the Fermi level are averaged over about 0.1 eV, so beside a steep edge they take in its tail.", "The rest of the states lies in shells that aren't named, such as most elements' outer s, or in no orbital, as between the atoms. Most metals' empty p shells aren't projected on, so their neighbours' counts and shares take in part of that weight.", "These states are calculated without spin–orbit coupling, which would split Pt 5d.", "The remaining notes are on the crystal's structure and ground state.", "r²SCAN puts the magnetic metals Cr, Fe and Co too low in energy beside many of their compounds, so one that has been made can seem unstable, most of all where that element is among its competing phases.", "The magnetic orders were compared without spin–orbit coupling, which is strong on Rh, and can change which is lowest.", "r²SCAN can give a metal moments that are too large, or that the real one lacks, and can choose the wrong order."], "caution": "The crystal's structure or ground state is in some doubt; see the notes after the results.", "values": {"filled_shells": {"Fe 3d": {"electrons_per_atom": 6.4, "centre_eV": -3.81, "lower_mark_eV": -5.6, "upper_mark_eV": -1.4}, "Rh 4d": {"electrons_per_atom": 8.4, "centre_eV": -2.96, "lower_mark_eV": -5.4, "upper_mark_eV": -1.0}, "Pt 5d": {"electrons_per_atom": 9.0, "centre_eV": -3.24, "lower_mark_eV": -5.5, "upper_mark_eV": -0.6}}, "states_at_the_fermi_level_per_eV_per_atom": 0.5, "mean_states_per_eV_per_atom_in_ranges_from_the_fermi_level": {"−1.5 to 0 eV": 0.96, "−0.3 to 0 eV": 0.54, "0 to 0.3 eV": 0.37, "0 to 1.5 eV": 1.0}, "shares_at_the_fermi_level_percent": {"Rh 4d": 38, "Fe 3d": 31, "Pt 5d": 16, "the rest": 14}, "states_at_the_fermi_level_per_eV_per_atom_of_its_element": {"Fe 3d": 0.37, "Rh 4d": 0.38, "Pt 5d": 0.97}}, "structure": {"cell": {"a": 4.234, "b": 12.713, "c": 6.108}, "sites": [["Fe", "2a", 0, 0, 0], ["Fe", "4i", 0, 0.3327, 0], ["Fe", "4j", 0, 0.3404, 0.5], ["Rh", "4l", 0, 0.5, 0.23], ["Rh", "8n", 0, 0.1718, 0.2444], ["Pt", "2d", 0, 0, 0.5]], "relaxed_in": "r²SCAN", "starting_structure": "a calculated one from the Alexandria database"}, "ground_state": {"method": "r²SCAN", "program": "our DFT code", "energy_above_hull_meV_per_atom": 37, "magnetic_order": "ferromagnetic"}, "notes_on_the_results": {"notes": ["Within 1.5 eV of the Fermi level the density of states, per eV and atom and averaged over about 0.1 eV, is highest (1.46) at −1.25 eV. Within 1.5 eV of the Fermi level it is lowest (0.31) at +0.15 eV.", "The remaining notes are on the crystal's structure and ground state.", "The crystal's relaxation moved far from the starting structure."]}, "run_times": {"this_property": ["Our DFT code, r²SCAN single point with density of states (12 atoms, 486 k-points, 2,816-point k-mesh for the density of states, spin-polarised): 92 s on 16 vCPUs (AMD EPYC)."]}}